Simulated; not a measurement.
{"formula": "V3Cr2Ga", "space_group": "P4/mmm", "property": "Bader charges", "method": {"name": "r²SCAN, with Bader's analysis of the density", "program": "our DFT code", "known_error": "In our tests on over 100 crystals, our DFT code's and VASP's mean charges of an element differed by 0.01 e in the median, and by about 0.3 e at most, in perchlorates, where our DFT code's match a calculation with all the electrons."}, "notes": ["A Bader charge is not an oxidation state: in a salt it's usually smaller, and in an alloy it also counts how the atoms share the space.", "Our own script averages the atoms' charges, and gives any maximum of the density on a bond between two like atoms of a non-metal or metalloid to those atoms.", "Electrons between the atoms, as in an electride, count as an atom's unless the density has a maximum there.", "The remaining notes are on the crystal's structure and ground state.", "r²SCAN puts the magnetic metals Cr, Fe and Co too low in energy beside many of their compounds, so one that has been made can seem unstable, most of all where that element is among its competing phases.", "r²SCAN can give a metal moments that are too large, or that the real one lacks, and can choose the wrong order."], "values": {"mean_charges_e": {"V": 0.53, "Cr": -0.39, "Ga": -0.82}, "mean_basin_volumes_Å3": {"V": 11.7, "Cr": 14.0, "Ga": 16.8}}, "structure": {"cell": {"a": 3.037, "c": 8.658}, "sites": [["V", "1a", 0, 0, 0], ["V", "2g", 0, 0, 0.3213], ["Cr", "2h", 0.5, 0.5, 0.169], ["Ga", "1d", 0.5, 0.5, 0.5]], "relaxed_in": "r²SCAN", "starting_structure": "a calculated one from the Alexandria database"}, "ground_state": {"method": "r²SCAN", "program": "our DFT code", "energy_above_hull_meV_per_atom": 87, "magnetic_order": "antiferromagnetic"}, "run_times": {"this_property": ["Our DFT code, r²SCAN single point with Bader charges (12 atoms, 576 k-points, spin-polarised): 25 s on 16 vCPUs (AMD EPYC)."]}}